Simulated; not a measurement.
{"formula": "TlV5S8", "space_group": "Cm", "property": "magnetic ground state among collinear orders", "method": {"name": "r²SCAN", "program": "dft", "known_error": "On insulators without a U in our tests, it told rightly whether a magnet has a net moment or is an antiferromagnet in 124 of 135, missed measured ordered moments by 0.4 μB on average, and gave an order to 9 of 22 that really have none. Its competing phases and elements may have used any of our builds. Put on one zero, their energies agreed within 0.13 meV per atom in nine of ten, but about one magnetic run in fifty ended in another state."}, "notes": ["The moments are spins alone, and a site's is that within a sphere whose radius is about 0.4 of its atom's shortest bond.", "A label such as V3 counts that element's sites, in the structure's order.", "The values with spin–orbit coupling rest on a further run, with no atom moved and the spins started along c. All the others leave it out."], "caution": "Some of these results are doubtful; see the notes after them.", "values": {"magnetic_order": "ferrimagnetic", "kind_of_order_is_decided_in_this_method": true, "net_moment_μB_per_formula_unit": 2.0, "magnetisation_T": 0.091, "site_moments_μB": {"V3": -1.56, "V5": -1.65, "V1": 1.61, "V4": 1.63, "V2": 1.67, "S8": 0.05, "S6": -0.08, "S3": -0.09, "S4": 0.08}, "with_spin_orbit": {"sizes_of_spin_moments_μB": {"V": {"from": 1.56, "to": 1.67}}, "net_spin_moment_μB_per_formula_unit": 2.0}, "without_it_on_the_same_k_points": {"sizes_of_spin_moments_μB": {"V": {"from": 1.56, "to": 1.67}}, "net_spin_moment_μB_per_formula_unit": 2.0}, "list_of_orders": [{"order": "spins opposed in none of the V–V pairs at 3.12 Å, all at 3.15 Å, all at 3.82 Å, none at 4.49 Å, all at 4.54 Å and all at 4.72 Å", "energy_meV_per_magnetic_atom": -10.4}, {"order": "spins opposed in none of the V–V pairs at 3.12 Å, all at 3.15 Å, none at 3.82 Å, all at 4.49 Å, all at 4.54 Å and all at 4.72 Å", "energy_meV_per_magnetic_atom": -7.4}, {"order": "the ground state's order (spins opposed in none of the V–V pairs at 3.12 Å, half at 3.15 Å, all at 3.82 Å, half at 4.49 Å, all at 4.54 Å and half at 4.72 Å)", "energy_meV_per_magnetic_atom": -5.1}, {"order": "parallel spins", "energy_meV_per_magnetic_atom": 0}, {"order": "spins opposed in all of the V–V pairs at 3.12 Å, none at 3.15 Å, none at 3.82 Å, none at 4.49 Å, none at 4.54 Å and none at 4.72 Å", "energy_meV_per_magnetic_atom": 32}]}, "structure": {"cell": {"a": 17.69, "b": 3.495, "c": 8.598, "beta": 105.21}, "sites": [["Tl", "2a", 0, 0, 0], ["V", "2a", 0.1534, 0, 0.4715], ["V", "2a", 0.2067, 0, 0.8414], ["V", "2a", 0.4902, 0, 0.4981], ["V", "2a", 0.7841, 0, 0.1401], ["V", "2a", 0.8462, 0, 0.5097], ["S", "2a", 0.0718, 0, 0.6522], ["S", "2a", 0.2595, 0, 0.3322], ["S", "2a", 0.3328, 0, 0.0032], ["S", "2a", 0.4116, 0, 0.6785], ["S", "2a", 0.58, 0, 0.3169], ["S", "2a", 0.6586, 0, 0.9797], ["S", "2a", 0.7372, 0, 0.6525], ["S", "2a", 0.9214, 0, 0.3272]], "relaxed_in": "r²SCAN", "starting_structure": "a calculated one from the Materials Project"}, "ground_state": {"method": "r²SCAN", "program": "dft", "energy_above_hull_meV_per_atom": 0}, "notes_on_the_results": {"notes": ["By their coarse meshes of k-points, the list's energies can be several meV off.", "The crystal's relaxation began in space group C2/m with 14 atoms in the primitive cell, and didn't keep that symmetry.", "Spins are opposed in all of the V4–V5 pairs at 3.08 Å and in none of the V2–V4 pairs at 3.11 Å.", "This is the lowest state found from 32 collinear starts. The list's distances and energies, per V, are from rougher runs with fewer k-points, on the structure to which parallel spins first relaxed. With the two compared states relaxed and with the full k-points, this state lies 16.9 meV per V below parallel spins. The order that is lowest in the list was relaxed too, and ended clearly higher. The list leaves out further states, from +6.4 up. In the list, the states at −10.4, −7.4, 0 and +32 are metals.", "This order ends lower than in the list, after a relaxation that shifts atoms by up to 0.13 Å.", "Parallel spins gain 14.6 meV per V by a distortion that changes the crystal's symmetry, to which an opposed order led, and the comparison allows for that.", "Calculated moments can open a gap as narrow as this crystal's in one that is really a metal, as r²SCAN's do in TaSe₂, though a real gap may also be wider."]}}